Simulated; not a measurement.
{"formula": "Fe2MnSi", "space_group": "Fm-3m", "property": "relaxed structure and ground state", "method": {"name": "OFR2", "program": "VASP 6.6.1", "in_general": "The crystal is relaxed with density functional theory in VASP, a plane-wave PAW code, using OFR2, a meta-GGA functional that takes the density's Laplacian in place of the orbitals' kinetic energy, with spin. DFT starts from a learned potential's guess (PET-MAD or PET-OMat) where that lies near the starting structure, and from the starting structure too where the guess goes far. A few collinear magnetic orders are tried wherever a moment survives, and the relaxation keeps the starting symmetry unless such an order lowers it. All this is at 0 K, for perfectly ordered crystals, without zero-point energy, spin–orbit coupling, a Hubbard U or long-range dispersion forces. VASP gives the energies, forces and stresses, and our own optimiser moves the atoms and the cell, with the stress corrected for the finite cutoff. In our tests 14 of 17 magnets with up to four atoms gave a result, for 4 to 38 core-hours each, and most larger ones hadn't after three hours on 16 CPUs. Its stress missed its energy's slope by enough to move the volumes of elemental H, Mn and Fe by 4 to 5%, and its forces on Zr were noisy by up to 0.08 eV/Å. Two elements that it doesn't take here converged in it to energies that seem too low by over 0.1 eV per atom, and a compound could do the same.", "caveats": ["In our tests this functional took one or more elements, which it isn't run on, to energies that seem too low by over 0.1 eV per atom. A compound could do the same."]}, "caution": "Some of these results are doubtful; see the notes after them.", "structure": {"cell": {"a": 5.538}, "sites": [["Fe", "8c", 0.25, 0.25, 0.25], ["Mn", "4a", 0, 0, 0], ["Si", "4b", 0.5, 0.5, 0.5]], "relaxed_in": "OFR2", "starting_structure": "a calculated one from the Materials Project", "before_relaxation": {"space_group": "Fm-3m", "cell": {"a": 5.547}, "sites": [["Fe", "8c", 0.25, 0.25, 0.25], ["Mn", "4a", 0, 0, 0], ["Si", "4b", 0.5, 0.5, 0.5]]}}, "values": {"volume_Å3_per_atom": 10.61, "density_g_per_cm3": 7.62, "formation_energy_eV_per_atom": -0.337, "band_gap_eV": 0.0, "magnetic_order": "antiferromagnetic", "net_spin_moment_μB_per_formula_unit": 0.0, "largest_atomic_spin_moment_μB": 2.43}, "notes_on_the_results": {"notes": ["Relaxed Fe₂MnSi: space group Fm-3m, 4 atoms in the primitive cell, 10.61 Å³ per atom, 7.62 g/cm³", "Neighbours: Fe has 4 Mn at 2.40 Å, 4 Si at 2.40 Å and 6 Fe at 2.77 Å. Mn has 8 Fe at 2.40 Å and 6 Si at 2.77 Å. Si has 8 Fe at 2.40 Å and 6 Mn at 2.77 Å. The shortest Mn–Mn distance is 3.92 Å and Si–Si 3.92 Å.", "Formation energy: −0.337 eV per atom, from ferromagnetic bcc Fe (space group Im-3m), antiferromagnetic γ-Mn (space group I4/mmm, not its usual form) and Si (space group Fd-3m).", "Magnetism: antiferromagnetic, with no net moment. Spins are opposed in 1/4 of the Fe–Mn pairs at 2.40 Å and in half of the Fe–Fe pairs at 2.77 Å. The moments within atomic spheres, whose radii are about 0.4 of each atom's shortest bond and so grow with it, are Fe ±0.70, Mn ±2.43 μB.", "This is the lowest state found from 13 collinear starts. On the structure relaxed from parallel spins, rougher runs with fewer k-points give the states these energies in meV per Fe or Mn atom, by the share of Mn–Mn pairs that are opposed: this order (half at 3.91 Å), −11.4; parallel, 0; 2/3 at 3.91 Å, +43; no moments, +386. With each relaxed and with the full k-points, this state lies 18.0 meV per Fe or Mn atom below parallel spins.", "This order shifts atoms by up to 0.03 Å, which is averaged out in the structure above.", "Band gap (OFR2): none, so it is a metal. The density of states at the Fermi level, averaged over about 0.1 eV, is 0.67 per eV per atom."]}, "run_times": {"this_calculation": ["VASP, OFR2 single point, 15 runs (light settings): from 42 s (4 atoms, 5×5×5 k-mesh, spin-polarised) to 8.9 min (8 atoms, 256 k-points, spin-polarised) on 4 vCPUs, summing to 58 min.", "VASP, OFR2 single point (8 atoms, 1,372 k-points, spin-polarised): 11 min on 16 vCPUs (Intel Xeon).", "The learned potential PET-OMat, finite-difference Hessian to precondition DFT's relaxation, 7 runs: from 7 s (4 atoms) to 12 s (8 atoms) on 4 vCPUs (AMD EPYC), summing to 73 s.", "VASP, OFR2 relaxation (4 atoms, 432 k-points, spin-polarised, 3 steps): 6.9 min on 4 vCPUs (AMD EPYC).", "VASP, OFR2 relaxation, 5 runs (spin-polarised): from 5.6 min (4 atoms, 14×14×14 k-mesh, 3 steps) to 19 min (8 atoms, 192 k-points, 6 steps) on 16 vCPUs, summing to 72 min.", "VASP, OFR2 relaxation (8 atoms, 1,372 k-points, spin-polarised, 3 steps): 14 min on 32 vCPUs (Intel Xeon).", "VASP, OFR2 single point with band energies (8 atoms, 1,372 k-points, bands at 154 k-points, spin-polarised): 8.2 min on 16 vCPUs (Intel Xeon).", "Together these used 36 vCPU-hours."]}}